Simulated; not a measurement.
{"formula": "YSiO2N", "space_group": "C2/c", "property": "point defect", "of": {"defect": "O on N's site", "site": ["N", "8f", 0.0966, 0.3355, 0.123]}, "method": {"name": "HSE06 supercell at one k-point, with the atoms held where r²SCAN left them after a search in PBEsol, and corrected for its size", "program": "VASP 6.6.1, with our DFT code for the band gap and the permittivities, and pydefect 0.10.1 for the correction"}, "notes": ["Only the nearest neighbours are listed, so longer bonds may be left out.", "The remaining notes are on the crystal's structure and ground state.", "The gap in r²SCAN is typically 20 to 30% too narrow, by our tests."], "caution": "Some of these results are doubtful; see the notes after them.", "values": {"host_band_gap_eV": 5.77, "stable_charges": [1, -1], "transition_levels": [{"charges": "+1/-1", "above_valence_band_eV": 4.66, "below_conduction_band_eV": 1.11}]}, "structure": {"cell": {"a": 7.03, "b": 12.197, "c": 18.19, "beta": 90.86}, "sites": [["Y", "4a", 0, 0, 0], ["Y", "4e", 0, 0.0084, 0.25], ["Y", "4e", 0, 0.3186, 0.25], ["Y", "4e", 0, 0.6551, 0.25], ["Y", "8f", 0.0196, 0.3344, 0.5006], ["Si", "8f", 0.0798, 0.1722, 0.6288], ["Si", "8f", 0.205, 0.2106, 0.1211], ["Si", "8f", 0.2161, 0.4562, 0.125], ["O", "8f", 0.1383, 0.1535, 0.1982], ["O", "8f", 0.1435, 0.1555, 0.042], ["O", "8f", 0.1641, 0.4841, 0.7028], ["O", "8f", 0.1663, 0.483, 0.5465], ["O", "8f", 0.1942, 0.1769, 0.708], ["O", "8f", 0.1966, 0.175, 0.5516], ["N", "8f", 0.0421, 0.0524, 0.8732], ["N", "8f", 0.0538, 0.2888, 0.8746], ["N", "8f", 0.0966, 0.3355, 0.123]], "relaxed_in": "r²SCAN", "starting_structure": "a measured one from the Crystallography Open Database"}, "ground_state": {"method": "r²SCAN", "program": "our DFT code", "energy_above_hull_meV_per_atom": 0, "magnetic_order": "none"}, "notes_on_the_results": {"notes": ["By its imaginary polar vibration the perfect crystal would distort at 0 K, and these numbers are for the undistorted form.", "Charges from +1 to −1 were calculated, in a supercell of 180 atoms whose images lie 12.2 Å apart. There, at one mean-value k-point, away from Γ, VASP relaxed 14 defect structures with PBEsol, and then, with r²SCAN, the best at each charge that the defect held. A relaxation stops, often at its first step in the second functional, once it is predicted to gain under 4 meV more in the first or 8 meV in the second, and that gain is counted. One that runs out of steps may have up to 50 meV left. The size correction (after Kumagai and Oba) uses a static permittivity taken as 11 to 32 by axis. In our DFT code's perturbation theory with r²SCAN a polar vibration is imaginary, at 31i cm⁻¹, so the crystal has no static permittivity of its own, and that vibration is taken as real and very soft. Of three sites it is on the one that is lowest at a charge of +1, by 0.04 and 0.07 eV in PBEsol. Its other charges were started only there, and on another site its levels may differ.", "VASP then ran HSE06 on four of the defect's structures and on the perfect cell, with the atoms held. Those are the states that were stable in r²SCAN or might become so, and the hybrid hasn't tested any other charge. The valence-band top is the perfect cell's highest level, moved by r²SCAN's step from its k-point to the true top, and the gap of 5.8 eV is HSE06's by our DFT code.", "As the Fermi level rises through the gap, the defect's charge goes from +1 to −1. (+1/−1) lies 4.66 eV above the valence-band top and 1.11 eV below the conduction-band bottom. It takes more than one electron at once (negative U), and there the charge 0 lies 0.83 eV higher.", "Counting from the valence-band top, the study from r²SCAN's energies, in the same gap, has (+1/−1) at 4.62 eV.", "At a charge of +1, it has 2 Si at 1.69 Å and 2 Y at 2.43 to 2.61 Å, where N had 2 Si at 1.70 Å and 2 Y at 2.38 to 2.43 Å. At a charge of −1, it has 1 Si at 1.63 Å and 2 Y at 2.29 to 2.33 Å, where N had 2 Si at 1.70 Å and 2 Y at 2.38 to 2.43 Å (of which 1 Si is now 3.23 Å away), and lies 0.5 Å off the site, and one Si atom has moved 1.1 Å away from the defect's site.", "HSE06 often makes so wide a gap too narrow, by a few tenths of an eV or, in the widest, by over 2 eV, so levels may lie further from one edge or both than is given, and one just inside the true gap may be missed."], "on_the_method": {"known_error": "This sort of defect wasn't checked systematically, but donors' levels deeper than 0.1 eV were 0.3 eV from measured ones on average, and anion vacancies' 0.5 eV."}}, "run_times": {"this_property": ["Our DFT code, r²SCAN single point (60 atoms, 12 k-points): 6 s on 16 vCPUs (AMD EPYC).", "Our DFT code, HSE06 single point with band energies (60 atoms, 9 k-points, bands at 4 k-points): 9.0 min on 16 vCPUs (AMD EPYC).", "Our DFT code, r²SCAN single point with band energies (60 atoms, 30 k-points, bands at 4 k-points): 13 s on 16 vCPUs (AMD EPYC).", "Our DFT code, r²SCAN DFPT Γ-point phonons, permittivity and Born charges with their ground state (60 atoms, 12 k-points, further k-points of its own for the field's response): 3.6 min on 16 vCPUs (AMD EPYC).", "pydefect, finite-size charge corrections, 21 runs: 2 to 10 s each on 4 vCPUs, summing to 69 s.", "Its runs, timed or not, include those on the perfect crystal, and the semilocal search for the defect's structures."]}}